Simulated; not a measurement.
{"formula": "Sr2PtAu", "space_group": "P2_1/m", "property": "Mössbauer parameters", "of": {"nucleus": "197Au"}, "method": {"name": "r²SCAN", "program": "dft", "known_error": "Those of linear gold(I) were 11 to 38% too small, and those of square-planar gold(III) up to 1.9 mm/s off, most of all where the measured one is near zero."}, "notes": ["Spin–orbit coupling is left out, which can move the gradients at and beside Pt and Au. In our tests it moved some heavy elements' by next to nothing, and Bi's in Bi₂Se₃ by over half.", "The line was fitted to shifts from −1.47 to +2.45 mm/s, so one outside that range may be further off."], "values": {"sites": {"Au": {"isomer_shift_mm_per_s": null, "quadrupole_splitting_mm_per_s": 2.05, "Vzz_1e21_V_per_m2": 18.3, "asymmetry": 0.58, "Vzz_axis": "along c"}}}, "structure": {"cell": {"a": 6.099, "b": 4.587, "c": 8.485, "beta": 110.61}, "sites": [["Sr", "2e", 0.216, 0.25, 0.4351], ["Sr", "2e", 0.2272, 0.25, 0.9252], ["Pt", "2e", 0.6463, 0.25, 0.2871], ["Au", "2e", 0.6567, 0.25, 0.7879]], "relaxed_in": "r²SCAN", "starting_structure": "a calculated one from the Alexandria database"}, "ground_state": {"method": "r²SCAN", "program": "dft", "energy_above_hull_meV_per_atom": 0, "magnetic_order": "none"}, "notes_on_the_results": {"notes": ["The parameters are for atoms at rest. Velocities are for the γ ray of 77.3 keV. The splitting has the sign of eQVzz, for the ground level's tabulated quadrupole moment Q of +547 mb (Stone, IAEA, INDC(NDS)-0833, 2021).", "At Au the isomer shift comes out as +6.80 mm/s.", "By Löwdin's projections in the DFT code, Au's d orbitals hold 9.70 electrons, and dxy + dx²−y² − (dxz + dyz)/2 − dz² is −0.01, with z along the axis of Vzz. These counts move charge from anions to cations, so they compare only between sites with like neighbours, and to about 0.03 electron. A positive imbalance makes Vzz more positive, but uneven p orbitals, which aren't counted, often outweigh it.", "The isomer shift is against a source in Pt, from the density at the nucleus by a straight line that is fitted to the measured shifts of 12 sites. It misses those by nearly a fifth of their range, so the shift isn't given as a value."]}, "run_times": {"this_property": ["r²SCAN single point with electric field gradients (8 atoms, 1,800 k-points): 78 s on 16 vCPUs (Intel Xeon).", "r²SCAN single point with electric field gradients on a coarser k-mesh as a check (8 atoms, 880 k-points): 71 s on 4 vCPUs (Intel Xeon).", "r²SCAN single point (8 atoms, 384 k-points): 12 s on 16 vCPUs (AMD EPYC).", "Together these used 29 vCPU-minutes."]}}